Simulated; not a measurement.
{"formula": "C15H17N5O2", "space_group": "P-1", "property": "electric field gradients and quadrupole couplings", "method": {"name": "r²SCAN+rVV10", "program": "dft", "known_error": "In our tests on 74 crystals, 83 quadrupole couplings of various elements lay typically 10% from the measured ones, and within 25% four times in five, though small ones can be far off."}, "notes": ["The gradients are for atoms at rest. Vzz is the tensor's principal value of largest size. A coupling is the size of eQVzz/h, for the isotope's tabulated quadrupole moment Q (Stone, IAEA, INDC(NDS)-0833, 2021). A site's number counts its element's sites in the structure's order.", "Our tests had no ²H, and no ¹⁴N in a molecule. Where water or a CH₃, NH₃ or NH₄ group turns, a measured coupling is an average, and can be far smaller.", "The remaining notes are on the crystal's structure and ground state.", "In a crystal of molecules, the gap in r²SCAN+rVV10 was typically 35 to 45% narrower than by G₀W₀ in our tests."], "caution": "Some of these results are doubtful; see the notes after them.", "structure": {"cell": {"a": 6.82, "b": 8.642, "c": 12.656, "alpha": 103.23, "beta": 101.88, "gamma": 92.96}, "sites": [["C", "2i", -0.0165, 0.2076, 0.0657], ["C", "2i", 0.0464, 0.8723, 0.7602], ["C", "2i", 0.0753, 0.1516, 0.1568], ["C", "2i", 0.0885, 0.2266, 0.9856], ["C", "2i", 0.174, 0.1636, 0.4309], ["C", "2i", 0.2423, 0.0536, 0.4902], ["C", "2i", 0.2739, 0.1162, 0.1677], ["C", "2i", 0.2927, 0.635, 0.5426], ["C", "2i", 0.2874, 0.1911, -0.0032], ["C", "2i", 0.3084, 0.3732, 0.5676], ["C", "2i", 0.3343, 0.4537, 0.8183], ["C", "2i", 0.3465, 0.1086, 0.6042], ["C", "2i", 0.3178, 0.5685, 0.2264], ["C", "2i", 0.3793, 0.1364, 0.0879], ["C", "2i", 0.4718, 0.3497, 0.7585], ["H", "2i", 0.0145, 0.2666, 0.9137], ["H", "2i", 0.1045, 0.7608, 0.7255], ["H", "2i", 0.172, 0.7653, 0.9436], ["H", "2i", 0.1752, 0.9617, 0.7995], ["H", "2i", 0.1296, 0.6322, 0.5274], ["H", "2i", 0.1813, 0.394, 0.7972], ["H", "2i", 0.2252, 0.6503, 0.2682], ["H", "2i", 0.2478, 0.5333, 0.1375], ["H", "2i", 0.3307, 0.5697, 0.7984], ["H", "2i", 0.3475, 0.071, 0.2371], ["H", "2i", 0.3361, 0.599, 0.4634], ["H", "2i", 0.3648, 0.7523, 0.5902], ["H", "2i", 0.3206, 0.4608, 0.2573], ["H", "2i", 0.3697, 0.2049, 0.9342], ["H", "2i", 0.3917, 0.4741, 0.908], ["H", "2i", 0.4872, 0.2435, 0.7909], ["H", "2i", 0.4665, 0.8929, 0.9033], ["O", "2i", 0.3594, 0.5271, 0.612], ["O", "2i", 0.4039, 0.0263, 0.6691], ["N", "2i", 0.0652, 0.0746, 0.3326], ["N", "2i", 0.0696, 0.916, 0.3309], ["N", "2i", 0.1754, 0.9036, 0.4258], ["N", "2i", 0.2067, 0.3235, 0.4642], ["N", "2i", 0.3743, 0.2788, 0.6389]], "relaxed_in": "r²SCAN+rVV10", "starting_structure": "a measured one from the Crystallography Open Database"}, "values": {"sites": {"C1": {"Vzz_1e21_V_per_m2": 2.53, "asymmetry": 0.24}, "C2": {"Vzz_1e21_V_per_m2": 3.5, "asymmetry": 0.27}, "C3": {"Vzz_1e21_V_per_m2": 2.55, "asymmetry": 0.66}, "C4": {"Vzz_1e21_V_per_m2": 3.02, "asymmetry": 0.1}, "C5": {"Vzz_1e21_V_per_m2": -2.19, "asymmetry": 0.44}, "C6": {"Vzz_1e21_V_per_m2": -0.94, "asymmetry": 0.77}, "C7": {"Vzz_1e21_V_per_m2": 2.99, "asymmetry": 0.13}, "C8": {"Vzz_1e21_V_per_m2": 5.73, "asymmetry": 0.08}, "C9": {"Vzz_1e21_V_per_m2": 2.7, "asymmetry": 0.24}, "C10": {"Vzz_1e21_V_per_m2": -1.7, "asymmetry": 0.48}, "C11": {"Vzz_1e21_V_per_m2": 0.88, "asymmetry": 0.44}, "C12": {"Vzz_1e21_V_per_m2": -2.89, "asymmetry": 0.9}, "C13": {"Vzz_1e21_V_per_m2": 1.04, "asymmetry": 0.39}, "C14": {"Vzz_1e21_V_per_m2": 2.95, "asymmetry": 0.2}, "C15": {"Vzz_1e21_V_per_m2": 4.04, "asymmetry": 0.35}, "H1": {"Vzz_1e21_V_per_m2": 2.87, "asymmetry": 0.06, "isotope": "2H", "quadrupole_coupling_size_MHz": 0.198, "highest_NQR_line_MHz": 0.152}, "H2": {"Vzz_1e21_V_per_m2": 2.69, "asymmetry": 0.09, "isotope": "2H", "quadrupole_coupling_size_MHz": 0.186, "highest_NQR_line_MHz": 0.143}, "H3": {"Vzz_1e21_V_per_m2": 2.88, "asymmetry": 0.08, "isotope": "2H", "quadrupole_coupling_size_MHz": 0.199, "highest_NQR_line_MHz": 0.153}, "H4": {"Vzz_1e21_V_per_m2": 2.69, "asymmetry": 0.08, "isotope": "2H", "quadrupole_coupling_size_MHz": 0.186, "highest_NQR_line_MHz": 0.143}, "H5": {"Vzz_1e21_V_per_m2": 2.71, "asymmetry": 0.09, "isotope": "2H", "quadrupole_coupling_size_MHz": 0.188, "highest_NQR_line_MHz": 0.145}, "H6": {"Vzz_1e21_V_per_m2": 2.77, "asymmetry": 0.02, "isotope": "2H", "quadrupole_coupling_size_MHz": 0.191, "highest_NQR_line_MHz": 0.145}, "H7": {"Vzz_1e21_V_per_m2": 2.76, "asymmetry": 0.03, "isotope": "2H", "quadrupole_coupling_size_MHz": 0.19, "highest_NQR_line_MHz": 0.144}, "H8": {"Vzz_1e21_V_per_m2": 2.8, "asymmetry": 0.04, "isotope": "2H", "quadrupole_coupling_size_MHz": 0.194, "highest_NQR_line_MHz": 0.147}, "H9": {"Vzz_1e21_V_per_m2": 2.85, "asymmetry": 0.03, "isotope": "2H", "quadrupole_coupling_size_MHz": 0.197, "highest_NQR_line_MHz": 0.149}, "H10": {"Vzz_1e21_V_per_m2": 2.78, "asymmetry": 0.07, "isotope": "2H", "quadrupole_coupling_size_MHz": 0.192, "highest_NQR_line_MHz": 0.147}, "H11": {"Vzz_1e21_V_per_m2": 2.82, "asymmetry": 0.09, "isotope": "2H", "quadrupole_coupling_size_MHz": 0.195, "highest_NQR_line_MHz": 0.15}, "H12": {"Vzz_1e21_V_per_m2": 2.68, "asymmetry": 0.09, "isotope": "2H", "quadrupole_coupling_size_MHz": 0.185, "highest_NQR_line_MHz": 0.143}, "H13": {"Vzz_1e21_V_per_m2": 2.8, "asymmetry": 0.03, "isotope": "2H", "quadrupole_coupling_size_MHz": 0.193, "highest_NQR_line_MHz": 0.146}, "H14": {"Vzz_1e21_V_per_m2": 2.91, "asymmetry": 0.06, "isotope": "2H", "quadrupole_coupling_size_MHz": 0.201, "highest_NQR_line_MHz": 0.154}, "H15": {"Vzz_1e21_V_per_m2": 2.82, "asymmetry": 0.04, "isotope": "2H", "quadrupole_coupling_size_MHz": 0.195, "highest_NQR_line_MHz": 0.148}, "H16": {"Vzz_1e21_V_per_m2": 2.62, "asymmetry": 0.06, "isotope": "2H", "quadrupole_coupling_size_MHz": 0.181, "highest_NQR_line_MHz": 0.138}, "H17": {"Vzz_1e21_V_per_m2": 2.92, "asymmetry": 0.06, "isotope": "2H", "quadrupole_coupling_size_MHz": 0.202, "highest_NQR_line_MHz": 0.154}, "O1": {"Vzz_1e21_V_per_m2": 16.6, "asymmetry": 0.42, "isotope": "17O", "quadrupole_coupling_size_MHz": 10.3, "highest_NQR_line_MHz": 2.99}, "O2": {"Vzz_1e21_V_per_m2": -14.2, "asymmetry": 0.31, "isotope": "17O", "quadrupole_coupling_size_MHz": 8.76, "highest_NQR_line_MHz": 2.58}, "N1": {"Vzz_1e21_V_per_m2": -6.62, "asymmetry": 0.41, "Vzz_axis": "at 89° to its shortest bond (to C)", "isotope": "14N", "quadrupole_coupling_size_MHz": 3.27, "highest_NQR_line_MHz": 2.79}, "N2": {"Vzz_1e21_V_per_m2": -8.58, "asymmetry": 0.89, "Vzz_axis": "at 45° to its shortest bond (to N)", "isotope": "14N", "quadrupole_coupling_size_MHz": 4.24, "highest_NQR_line_MHz": 4.12}, "N3": {"Vzz_1e21_V_per_m2": -9.45, "asymmetry": 0.17, "Vzz_axis": "at 64° to its shortest bond (to N)", "isotope": "14N", "quadrupole_coupling_size_MHz": 4.67, "highest_NQR_line_MHz": 3.71}, "N4": {"Vzz_1e21_V_per_m2": -6.3, "asymmetry": 0.88, "Vzz_axis": "at 57° to its shortest bond (to C)", "isotope": "14N", "quadrupole_coupling_size_MHz": 3.12, "highest_NQR_line_MHz": 3.02}, "N5": {"Vzz_1e21_V_per_m2": -7.03, "asymmetry": 0.24, "Vzz_axis": "at 90° to its shortest bond (to C)", "isotope": "14N", "quadrupole_coupling_size_MHz": 3.47, "highest_NQR_line_MHz": 2.81}}}, "ground_state": {"method": "r²SCAN+rVV10", "program": "dft", "energy_above_hull_meV_per_atom": 220, "magnetic_order": "none"}, "notes_on_the_results": {"notes": ["By Löwdin's projections, N2's p orbital along the axis of Vzz holds 1.46 electrons, and the two across it 1.06 each on average; N3's p orbital along the axis of Vzz holds 1.55 electrons, and the two across it 1.09 each on average; N5's p orbital along the axis of Vzz holds 1.53 electrons, and the two across it 1.19 each on average. These counts move charge from anions to cations, so they compare only between sites with like neighbours, and to about 0.03 electron. In our tests such counts followed large changes of a gradient, but not always those of about 10%.", "Where the asymmetry is near 1, Vzz's sign and axis say little.", "The remaining notes are on the crystal's structure and ground state.", "Its volume ends 8% smaller than in the measured structure from which it began. The calculation leaves out thermal and zero-point expansion."]}, "run_times": {"this_property": ["r²SCAN+rVV10 single point with electric field gradients (78 atoms, 72 k-points): 32 s on 16 vCPUs (Intel Xeon).", "r²SCAN+rVV10 single point (78 atoms, 72 k-points): 55 s on 16 vCPUs (Intel Xeon).", "Together these used 23 vCPU-minutes."]}}